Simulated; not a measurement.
{"formula": "Y8AsTe4S3", "space_group": "R-3m", "property": "relaxed structure and formation energy", "method": {"name": "r²SCAN+rVV10", "program": "dft"}, "notes": ["A learned potential took the relaxation's first steps, and DFT finished it. No distortion of lower symmetry was looked for, except any that an order of spins or orbitals brings, so the crystal may be unstable against one.", "The values with spin–orbit coupling rest on a further run, with no atom moved. All the others leave it out.", "The hull is built from a list of measured and predicted phases of these elements, in the same method. Most of those were relaxed by a learned potential and then loosely by DFT, which in a few left the potential's cell as it was.", "In our tests the cohesive energies of 22 transition metals missed by 0.4 eV per atom on average, and a compound carries its elements' errors in proportion.", "The states at the Fermi level are averaged over about 0.1 eV.", "A label such as Y1 counts that element's sites, in the structure's order.", "Our list of phases has no other structure of this formula, so none was compared."], "values": {"formation_energy_eV_per_atom": -1.901, "energy_above_hull_meV_per_atom": 32, "cohesive_energy_eV_per_atom": 5.47, "band_gap_eV": 0.0, "states_at_fermi_level_per_eV_per_atom": 0.27, "unenhanced_sommerfeld_coefficient_mJ_per_K2_per_mol_of_atoms": 0.64, "density_g_per_cm3": 5.72, "volume_Å3_per_atom": 25.26, "magnetic_order": "none", "formation_energy_with_spin_orbit_eV_per_atom": -1.896, "band_gap_with_spin_orbit_eV": 0.0, "states_at_fermi_level_with_spin_orbit_per_eV_per_atom": 0.27, "dimensions_of_bonding": 3, "is_polar": false, "nearest_neighbours_Å": {"Y–S": 2.76, "Y–As": 2.8, "Y–Te": 3.1}, "neighbours": {"Y1": "3 S at 2.76 Å, 3 Te at 3.14 Å and 3 Y at 3.69 Å [YS₃Te₃ octahedron, angles 81 to 96°]", "Y2": "2 S at 2.76 Å, 1 As at 2.80 Å, 3 Te (1 at 3.10 and 2 at 3.13 Å) and 3 Y (1 at 3.69 and 2 at 3.75 Å) [YS₂AsTe₃ octahedron, angles 82 to 96°]", "As": "6 Y at 2.80 Å", "Te1": "6 Y at 3.10 Å", "Te2": "6 Y (4 at 3.13 and 2 at 3.14 Å)", "S": "6 Y at 2.76 Å"}, "lowest_mixture_of_other_formulas": [{"formula": "Y2TeS", "space_group": "P6_3/mmc", "share_of_atoms": 0.75, "formation_energy_eV_per_atom": -1.982, "structure_is_by_analogy": true}, {"formula": "Y2AsTe", "space_group": "P6_3/mmc", "share_of_atoms": 0.25, "formation_energy_eV_per_atom": -1.787, "structure_is_by_analogy": true}], "energy_above_that_mixture_meV_per_atom": 32}, "structure": {"cell": {"a": 8.182, "c": 20.911}, "sites": [["Y", "6c", 0, 0, 0.2654], ["Y", "18h", 0.1643, 0.8357, 0.5975], ["As", "3a", 0, 0, 0], ["Te", "3b", 0, 0, 0.5], ["Te", "9d", 0.5, 0, 0.5], ["S", "9e", 0.5, 0, 0]], "relaxed_in": "r²SCAN+rVV10", "before_relaxation": {"source": "a calculated one from the Alexandria database", "space_group": "R-3m", "cell": {"a": 8.24, "c": 20.997}, "sites": [["Y", "6c", 0, 0, 0.2655], ["Y", "18h", 0.1641, 0.8359, 0.5976], ["As", "3a", 0, 0, 0], ["Te", "3b", 0, 0, 0.5], ["Te", "9d", 0.5, 0, 0.5], ["S", "9e", 0.5, 0, 0]]}}, "notes_on_the_results": {"notes": ["Through its 3 Te and 3 S, Y1 shares edges with 12 Y, and corners with 6 Y (Y–S/Te–Y 180°). Through its 1 As, 3 Te and 2 S, Y2 shares edges with 12 Y, and corners with 6 Y (Y–S/As/Te–Y 180°).", "The formation energy is relative to hcp Y (ferromagnetic in r²SCAN+rVV10, unlike the real metal; the moments lower that metal by about 40 meV per Y atom), grey As, trigonal Te and orthorhombic S₈.", "No lower state came from starting with parallel spins."], "on_the_method": {"known_error": "On compounds with a large volume per atom in our tests, it missed measured formation enthalpies by 0.06 eV per atom and volumes by 1.7% on average. Its competing phases and elements may have used any of our builds. Put on one zero, their energies agreed within 0.13 meV per atom in nine of ten, but about one magnetic run in fifty ended in another state."}}, "run_times": {"relaxation_and_ground_state": ["The learned potential PET-MAD, first guess at the structure, which DFT may not use (16 atoms): 20 s on 4 vCPUs (Intel Xeon).", "r²SCAN+rVV10 single point, 2 runs (16 atoms): 13 s (108 k-points, light settings) and 24 s (3×3×3 k-mesh, spin-polarised) on 4 vCPUs (AMD EPYC).", "r²SCAN+rVV10 single point, 3 runs (16 atoms): from 8 s (108 k-points, spin-polarised, light settings) to 20 s (8×8×8 k-mesh) on 16 vCPUs (AMD EPYC), summing to 36 s.", "r²SCAN+rVV10 relaxation (16 atoms, 100 k-points, 4 steps): 13 s on 16 vCPUs (AMD EPYC).", "r²SCAN+rVV10 single point with band energies (16 atoms, 5×5×5 k-mesh, bands at 65 k-points): 15 s on 16 vCPUs (AMD EPYC).", "r²SCAN+rVV10 single point with density of states (16 atoms, 4×4×4 k-mesh, 8×8×8 k-mesh for the density of states): 14 s on 16 vCPUs (AMD EPYC).", "r²SCAN+rVV10+SOC single point with density of states (16 atoms, 4×4×4 k-mesh, 8×8×8 k-mesh for the density of states): 42 s on 16 vCPUs (AMD EPYC).", "Together these used 36 vCPU-minutes."]}}